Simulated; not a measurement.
{"material": "amorphous Sb₂₂As₁₃P₁₀Se₅₅", "family": "selector and phase-change alloys", "design": {"base": "Se", "second": "P", "second_percent": 10, "third": "As", "third_percent": 13, "fourth": "Sb", "fourth_percent": 22}, "nominal_atomic_percent": {"As": 13.0, "P": 10.0, "Sb": 22.0, "Se": 55.0}, "method": "One cell of this glass, which learned potentials quenched from the melt and DFT then relaxed. One cell's values scatter about the glass's. The melts were cooled under a load, which was chosen to bring six trial glasses near their measured densities. So fast a quench leaves more disorder than a real glass has, and the composition may really crystallise or unmix. VASP then calculated the cells in r²SCAN+rVV10 at one k-point, without spin. A cell counts as relaxed if no force is over 0.15 eV/Å. A learned potential proposes how the ions follow a strain or a field, and directions in which it slides are pinned. That can leave one cell's modulus a fifth too high. The moduli are Voigt's averages, an upper bound. Neighbours are counted within 0.4 Å of the sum of their covalent radii but not across four-membered rings, and their means are over the atoms. The mean bond length averages each kind of bond's median. The formation energy is from the elements' crystals and molecules, whose runs had their own cutoff and k-meshes, with no correction. The electrons' responses are plain r²SCAN's. The spectrum is of independent electrons on a finer mesh, with the empty bands raised by HSE06's shift. Tauc's line is fitted where α is 100,000 to 400,000 per cm. The index is at 1550 nm, from that spectrum alone. The index leaves out the defects' absorption, below the Tauc gap or under 0.25 eV in r²SCAN. A nearly gapless cell's index can be a fifth from the others'.", "check_against_measurements": {"summary": "Against measurements on chalcogenide films and glasses, this method's mean error, and its root-mean-square error in a change, were: density 3% low and 4% (32 cases, and 1 with no value); Young's modulus 14% low and 20% (32 cases); index 7% high and 11% (18 cases); dielectric constant κ 4% high and 24% (8 cases, and 2 with no value); Tauc gap 22% low and 29% (27 cases). Over amorphous materials of all sorts, they were 1% high and 2% for 50 bond lengths, and 1% high and 13% for 53 coordination numbers. Between like materials the Tauc gap did no better than predicting no change. There were too few cases to judge dielectric constant κ. No formation energy or thermal conductivity was compared.", "properties": {"density": {"bar": "met", "least_change_taken_as_resolved": "10%"}, "Young's modulus": {"bar": "missed, with an error in a change of 20%, against a bar of 13% and 44% for predicting no change", "least_change_taken_as_resolved": "22%"}, "refractive index": {"bar": "missed, with an error in a change of 11%, against a bar of 3.5% and 22% for predicting no change", "least_change_taken_as_resolved": "13%"}, "mean bond length": {"bar": "missed, with an error in a change of 2.7% among films, against a bar of 2% and 22% for predicting no change", "least_change_taken_as_resolved": "4%"}, "mean coordination number": {"bar": "missed, with an error in a change of 13% (15% among films), against a bar of 10% and 69% for predicting no change", "least_change_taken_as_resolved": "17%"}}, "failed": {"Tauc gap, between like materials": "an error in a change of 29%, against a bar of 9% and 24% for predicting no change"}}, "atoms_in_the_cell": {"As": 13, "P": 10, "Sb": 21, "Se": 54}, "density_g_per_cm3": 4.624, "youngs_modulus_gpa": 17.147, "mean_coordination": 2.469, "mean_bond_length_angstrom": 2.511, "formation_energy_ev_per_atom": -0.078, "static_dielectric_constant": 17.888, "refractive_index": 3.121, "tauc_gap_ev": 1.31, "bulk_modulus_gpa": 14.889, "shear_modulus_gpa": 6.554, "electronic_dielectric_constant": 9.041, "hse06_gap_between_levels_at_gamma_ev": 1.398, "failures": [], "structure_from_the_learned_potential": {"cubic_cell_side_angstrom": 14.226, "positions_angstrom": {"As": [[3.201, 3.272, 4.174], [1.619, 2.927, 0.877], [6.339, 7.313, 9.722], [3.146, 12.256, 6.074], [12.342, 8.43, 9.015], [8.88, 9.515, 8.269], [4.96, 3.034, 13.259], [13.077, 1.052, 8.29], [6.255, 9.388, 11.157], [12.117, 4.148, 2.639], [1.528, 4.527, 2.791], [13.382, 11.774, 7.196], [8.643, 4.597, 8.737]], "P": [[12.75, 6.478, 10.423], [10.562, 8.568, 1.537], [7.47, 0.257, 13.352], [1.021, 10.914, 12.328], [1.024, 8.702, 2.057], [0.956, 5.938, 8.445], [3.852, 9.504, 0.464], [13.297, 11.716, 9.588], [10.152, 7.66, 8.972], [0.642, 7.064, 10.393]], "Sb": [[12.033, 11.32, 3.424], [12.847, 1.101, 0.418], [6.484, 12.208, 8.343], [9.158, 12.023, 0.954], [5.229, 11.579, 13.953], [7.662, 3.368, 5.674], [3.361, 4.479, 9.714], [0.476, 8.729, 5.762], [13.201, 9.833, 13.626], [7.269, 0.855, 2.359], [4.709, 5.655, 6.2], [7.526, 3.86, 13.69], [3.795, 9.553, 3.806], [13.797, 3.372, 11.068], [9.406, 6.822, 11.436], [8.808, 6.135, 3.331], [11.349, 0.385, 4.935], [2.015, 13.887, 10.838], [6.983, 1.279, 9.78], [3.548, 13.538, 2.429], [5.502, 6.827, 13.316]], "Se": [[5.747, 12.037, 2.287], [4.929, 11.09, 10.157], [11.701, 12.484, 0.883], [12.019, 10.118, 6.202], [0.984, 14.183, 8.408], [8.86, 1.897, 12.603], [9.938, 6.401, 0.987], [5.73, 3.474, 7.388], [11.599, 13.395, 7.571], [1.711, 5.458, 11.618], [7.594, 0.906, 4.991], [5.072, 0.151, 8.345], [1.882, 2.128, 11.615], [11.692, 10.317, 10.383], [14.204, 3.864, 8.51], [4.819, 1.572, 1.895], [9.856, 12.643, 4.271], [1.832, 11.272, 4.201], [9.592, 8.679, 3.607], [3.256, 13.112, 13.821], [4.034, 7.021, 9.141], [5.123, 4.671, 3.792], [4.209, 4.99, 0.321], [9.953, 4.389, 10.733], [13.714, 3.676, 0.054], [7.96, 3.384, 1.947], [11.841, 7.121, 12.4], [0.77, 0.9, 1.89], [2.756, 7.5, 4.951], [10.209, 6.044, 7.479], [8.754, 12.721, 12.706], [6.89, 8.358, 7.639], [13.603, 7.989, 3.515], [2.473, 4.343, 6.23], [12.27, 1.223, 10.502], [0.068, 12.993, 12.35], [3.507, 8.432, 12.699], [10.681, 4.771, 4.501], [13.685, 6.523, 6.843], [5.027, 10.726, 5.81], [0.382, 10.826, 1.429], [5.523, 4.168, 11.158], [5.752, 0.321, 11.886], [5.624, 8.279, 1.254], [0.241, 7.64, 0.2], [8.493, 13.426, 9.503], [9.39, 2.65, 7.591], [9.137, 9.571, 0.047], [8.497, 10.008, 10.622], [3.865, 0.012, 5.045], [0.959, 10.539, 10.044], [13.489, 13.361, 4.189], [13.933, 3.671, 4.125], [11.17, 1.869, 2.27]]}}, "structure_relaxed_by_dft": {"cubic_cell_side_angstrom": 14.278, "positions_angstrom": {"As": [[3.406, 3.115, 4.331], [1.722, 2.718, 0.806], [6.248, 7.321, 9.522], [2.202, 12.362, 5.907], [12.278, 8.518, 8.928], [8.836, 9.571, 8.309], [4.996, 3.169, 13.259], [13.094, 1.131, 8.265], [6.124, 9.261, 11.132], [12.388, 4.135, 2.658], [1.67, 4.204, 2.845], [13.289, 11.932, 7.125], [8.775, 4.434, 8.843]], "P": [[12.784, 6.672, 10.398], [10.708, 8.601, 1.508], [7.526, 0.162, 13.322], [1.037, 10.903, 12.11], [0.969, 8.733, 1.846], [0.938, 5.995, 8.506], [4.674, 9.499, 1.553], [13.178, 11.794, 9.509], [10.092, 7.651, 8.907], [0.644, 7.208, 10.396]], "Sb": [[11.952, 11.262, 3.525], [12.795, 1.158, 0.232], [6.241, 12.163, 8.255], [9.332, 12.102, 0.713], [5.85, 11.55, 0.506], [7.708, 3.413, 5.634], [3.299, 4.543, 9.736], [0.796, 8.786, 5.534], [13.224, 10.005, 13.524], [7.23, 0.916, 2.41], [4.784, 5.8, 6.131], [7.589, 3.937, 13.693], [4.371, 9.765, 4.438], [13.829, 3.456, 11.095], [9.425, 6.719, 11.363], [9.029, 6.107, 3.308], [11.387, 0.365, 4.88], [2.027, 14.013, 10.729], [6.853, 1.16, 9.764], [3.514, 13.663, 2.522], [5.562, 6.924, 13.858]], "Se": [[5.92, 12.558, 2.98], [4.926, 11.127, 10.345], [11.832, 12.654, 0.878], [12.044, 10.183, 6.123], [0.971, 0.028, 8.345], [8.822, 1.908, 12.598], [10.159, 6.39, 0.991], [5.988, 3.799, 7.52], [11.506, 13.592, 7.534], [1.685, 5.604, 11.673], [7.363, 0.942, 5.022], [4.878, 0.091, 8.358], [1.875, 2.199, 11.507], [11.498, 10.429, 10.24], [14.016, 4.048, 8.496], [4.805, 1.672, 1.875], [9.815, 12.724, 4.246], [2.264, 11.15, 3.718], [9.739, 8.758, 3.566], [3.594, 12.496, 14.233], [3.943, 7.038, 8.928], [5.264, 4.56, 3.827], [4.062, 4.978, 0.329], [10.309, 4.347, 10.723], [13.928, 3.673, 0.021], [8.012, 3.561, 1.91], [11.77, 7.279, 12.342], [0.72, 0.647, 1.568], [2.951, 7.581, 4.517], [10.116, 6.028, 7.42], [8.943, 12.832, 12.526], [6.843, 8.533, 7.517], [13.701, 8.045, 3.441], [2.581, 4.459, 6.251], [12.35, 1.255, 10.49], [0.145, 12.987, 12.243], [3.666, 8.722, 13.94], [10.881, 4.702, 4.508], [13.93, 6.718, 6.784], [3.77, 10.743, 6.892], [0.237, 10.872, 1.339], [5.492, 4.441, 11.206], [5.732, 0.205, 11.958], [6.206, 7.856, 1.951], [0.025, 7.704, 0.04], [8.348, 13.401, 9.315], [9.44, 2.56, 7.556], [9.29, 9.562, 14.246], [8.375, 9.898, 10.704], [3.397, 14.273, 5.273], [0.677, 10.453, 9.81], [13.481, 13.321, 4.145], [14.119, 3.258, 4.094], [11.228, 2.018, 2.128]]}}, "run_times": ["melt and quench on a learned NEP in LAMMPS, and an anneal on PET-MAD-S 1.6, 6 runs (98 to 102 atoms): 1,083 to 1,347 s each on 4 vCPUs (AMD EPYC).", "r²SCAN+rVV10 relaxation in VASP, 6 runs (98 to 102 atoms): 519 to 1,763 s each on 16 vCPUs (AMD EPYC, Intel Xeon).", "r²SCAN response to a field in VASP, 4 runs (98 to 102 atoms): 1,287 to 3,943 s each on 16 vCPUs (AMD EPYC, Intel Xeon).", "r²SCAN+rVV10 force constants in VASP, 4 runs (98 to 102 atoms): 393 to 670 s each on 16 vCPUs (AMD EPYC, Intel Xeon).", "r²SCAN+rVV10 elastic constants in VASP, 6 runs (98 to 102 atoms): 600 to 1,139 s each on 16 vCPUs (AMD EPYC, Intel Xeon).", "HSE06 levels in VASP, 4 runs (98 to 102 atoms): 195 to 234 s each on 16 vCPUs (Intel Xeon).", "r²SCAN optical spectrum in VASP, 4 runs (98 to 102 atoms): 426 to 495 s each on 16 vCPUs (Intel Xeon)."]}